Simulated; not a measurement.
{"formula": "RbTlMnCl4", "space_group": "P2_1/m", "property": "refractive index and optical absorption", "method": {"name": "r²SCAN+U+rVV10 by independent particles, moved to HSE06's gap, without excitons, local fields, phonons or spin–orbit coupling", "program": "dft", "known_error": "We have no test on magnets, and in our tests on 54 other crystals with direct gaps over 1.2 eV, it missed the refractive index measured below the gap by 3% on average."}, "notes": ["In a magnet one shift for all transitions is crude, and those within an ion's own shell, which colour many such crystals, are missing. If p, d or f levels of Tl form a band edge, spin–orbit coupling mixes them, which can brighten a weak or forbidden transition, though not one that parity forbids, and can shrink the spread between polarisations.", "Spin–orbit coupling, which is left out, narrows the band gap by an estimated 0.28 eV, and may move the onsets by as much.", "The onsets share the error of HSE06's gap. In our tests on 44 magnetic insulators of 3d metals, HSE06 missed the measured gap, mostly an edge of absorption, by 0.7 eV on average, and was usually too wide.", "The remaining notes are on the crystal's structure and ground state.", "In our tests on five chlorides and bromides, the gap in r²SCAN with a U was up to 1.5 eV too narrow.", "With spin–orbit coupling a gap in r²SCAN+U+rVV10 is usually too narrow, so it needn't be nearer the real one than the gap without.", "r²SCAN+U+rVV10 can choose the wrong magnetic order, or give one to a crystal that really has none."], "values": {"refractive_index_at_long_wavelengths": 1.78, "electronic_permittivity": 3.16, "refractive_index_at_589_nm": 1.81, "refractive_index_at_589_nm_by_polarisation": {"along b": 1.8, "nearly perpendicular to the bc plane": 1.81, "at 8° from c": 1.84}, "birefringence_at_long_wavelengths": 0.037, "birefringence_at_589_nm": 0.042, "abbe_number": 31, "onset_of_direct_absorption_at_1_per_μm_eV": 5.12, "onset_above_band_gap_eV": 0.05, "onset_of_direct_absorption_at_10_per_μm_eV": 5.31, "direct_absorption_at_589_nm_per_μm": 0, "efficiency_of_an_ideal_solar_cell_0.5_μm_thick_by_direct_absorption_percent": 0.0}, "structure": {"cell": {"a": 6.902, "b": 7.024, "c": 9.104, "beta": 110.13}, "sites": [["Rb", "2e", 0.1921, 0.25, 0.0327], ["Tl", "2e", 0.3015, 0.25, 0.5825], ["Mn", "2e", 0.7949, 0.25, 0.2284], ["Cl", "2e", 0.5628, 0.25, 0.3634], ["Cl", "2e", 0.6356, 0.25, 0.952], ["Cl", "4f", -0.0279, 0.4932, 0.7087]], "relaxed_in": "r²SCAN+U+rVV10 (U = 1.7 eV on Mn)", "starting_structure": "a calculated one from the Alexandria database"}, "ground_state": {"method": "r²SCAN+U+rVV10", "program": "dft", "energy_above_hull_meV_per_atom": 59, "magnetic_order": "antiferromagnetic"}, "notes_on_the_results": {"notes": ["Every transition is moved up by 0.69 eV, which makes the least direct gap 5.09 eV, as in HSE06. That is also its band gap, to within 0.02 eV.", "The transition across r²SCAN+U+rVV10's least direct gap is weak: its Kane energy 2|p|²/m is 0.87 eV, as a mean over polarisations. The first transition at that point whose mean Kane energy is 1 eV or more lies 0.81 eV higher.", "Some polarisation reaches 1 per μm at 5.09 eV, and at 5.29 eV all of them do, a spread of 0.20 eV. The first polarisation lies at 17° from c and the last nearly perpendicular to the bc plane, 88° apart.", "Up to 12 eV, the mean ε₂, smoothed by 0.1 eV, has a peak of 5.1 at 6.9 eV."]}, "run_times": {"this_property": ["HSE06 single point with band energies (28 atoms, 9 k-points, bands at 11 k-points, spin-polarised): 88 s on 32 vCPUs (Intel Xeon).", "r²SCAN+U+rVV10 single point with independent-particle optics (28 atoms, 48 k-points, 24-point k-mesh for the optics, 295 bands, k·p interpolation between the k-points, spin-polarised): 2.4 min on 16 vCPUs (AMD EPYC).", "r²SCAN+U+rVV10 single point with independent-particle optics (28 atoms, 48 k-points, 1 k-point for the optics, 90 empty bands, spin-polarised): 1.9 min on 16 vCPUs (AMD EPYC).", "Together these used 1.9 vCPU-hours."]}}